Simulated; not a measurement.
{"step": "H in the O vacancy + H on a nearby anion → the vacancy + H₂, in a cell of charge +2", "site": "a vacancy of O", "place": "1.2 Å into the amorphous InGaZnO₄ from interface 1, amorphous InGaZnO₄ under amorphous SiO₂", "stack": "amorphous SiO₂ on amorphous InGaZnO₄ (model 2)", "series": ["the reactions of one O vacancy (at O76, a vacancy of O) in a stack of amorphous SiO₂ on amorphous InGaZnO₄ (model 2), by the reagent", "the step H in the O vacancy + H on a nearby anion → the vacancy + H₂, in a cell of charge +2, at the O vacancy of amorphous InGaZnO₄ in a stack of amorphous SiO₂ on amorphous InGaZnO₄ (model 2), by its depth at interface 1, amorphous InGaZnO₄ under amorphous SiO₂"], "model": "The clean cell has 245 atoms and is 11.0 × 11.0 Å in the plane. It repeats 14 Å of amorphous InGaZnO₄ and 13 Å of amorphous SiO₂, with no vacuum. The periodic stack has 14 Å of amorphous InGaZnO₄ and 13 Å of amorphous SiO₂, with two abrupt interfaces and no hydrogen. Both glasses were melted and quenched together, with walls to keep their cations from mixing, on the learned potential NEP89, and then annealed on the learned potential PET-MAD, while a restraint kept the layers from polarising along the normal. This one was chosen from 8 that r²SCAN relaxed, by their energies, gaps, built-in fields and odd coordinations. r²SCAN aged it by keeping whichever of 280 local disturbances lowered it, and relaxed its atoms and its period at a fixed area. It is one model of many possible local structures.", "method": "Plane-wave PAW DFT in our DFT code, with waves that fade out about a cutoff of 510 eV and end at 561, the one k-point (¼, ¼, ¼) and 0.01 eV of Gaussian smearing. A model of springs sketched routes for this step, with its possible partners and the sides from which they meet. A learned potential followed those, and proposed 4 routes. The meta-GGA r²SCAN took a single point at each one's top, and relaxed the ends of each, with all atoms free in a fixed lattice. It ran a climbing-image nudged elastic band of five inner images on 1 of them. The screened hybrid HSE06 then relaxed that route's ends and band again. The values in the double range-separated hybrid HISS are single points on HSE06's structures. A charge's periodic images are removed by this study's own solution of Komsa and Pasquarello's model for layered dielectrics. A band edge is the bulk's in the same functional, lined up by the potential in its layer. Every functional's start, top and end were solved with a search for lower electronic states. This is one step at one site of one model, and another mechanism can be lower. The energies have no vibrations, tunnelling or temperature.", "known_errors": "Against 10 measured activation energies of H₂'s reaction with dangling bonds and of the H's loss, with zero-point terms, HSE06 was 0.35 eV off on average (16% of their size). That missed our marks, but beat predicting no change between like cases. The others' mean misses were: HISS 0.36 eV (17%), r²SCAN 0.39 eV (18%). At the Si and Ge of a channel, its barriers counted from H₂ in the gas were on average 0.33 eV too low (21%), and its energies to free an H atom 0.48 eV too high (18%). Some of the measured barriers count from H₂ dissolved in the oxide, which could move that first error by 0.1 eV (6%) either way. Those are all in Si, SiGe, SiC or SiO₂, and no other material's, passivant's or step's energy was checked. In 162 cases drawn at random, a wider search from another seed found a top over 0.1 eV lower in r²SCAN for 11, by up to 1.05 eV (65% of its barrier). In 124 cases, VASP's r²SCAN barrier on the same structures differed by 0.01 eV on average (0.9%).", "notes": ["In r²SCAN another route's start, with the reactants placed otherwise, lies 0.45 eV under this one's, so the barrier from there is that much higher."], "conventions": "The reaction energy is the end's less the start's. Each is this route's own local minimum, with the reactants or the products side by side, and their lowest form can lie well under it. Atoms keep their numbers in the clean stack, but for added ones and the site's own H, which follow those, and z runs across the layers. Each near atom is given in one periodic image, so a bond may cross the cell's edge. An IAO charge is an atom's charge in our DFT code's intrinsic atomic orbitals. This thin cell's gap is wider than the bulk's, so it can hold a carrier on atoms that it would leave in a thick layer.", "bonds_in_HSE06": {"broken": ["In24–H246", "Zn58–H246", "Zn59–O89", "O77–H247"], "formed": ["In24–O77", "Zn59–O86", "H246–H247"]}, "reverse_barrier_eV": {"HSE06": 0.16, "HISS": 0.19, "r²SCAN": 0.17}, "agreement_of_the_functionals": {"spread_of_the_barrier": "0.13 eV, or 13% of HSE06's barrier", "all_give_the_reaction_energy_one_sign": true}, "paths": {"HSE06": {"distance_along_it_angstrom": [0.0, 0.88, 1.67, 2.47, 3.19, 4.16, 5.1], "uncorrected_energy_eV": [0.0, 0.1, 0.15, 0.26, 0.96, 0.8, 0.77], "lengths_angstrom": {"In24–O77": [2.82, 2.6, 2.43, 2.31, 2.23, 2.17, 2.17], "In24–H246": [2.01, 2.42, 2.65, 2.87, 2.87, 3.02, 3.22], "Zn56–H246": [2.76, 2.2, 1.99, 2.13, 2.25, 2.43, 2.85], "Zn58–H246": [1.7, 1.69, 1.71, 1.69, 1.89, 2.11, 2.16], "Zn59–O86": [3.34, 3.07, 2.34, 2.24, 2.23, 2.21, 2.21], "Zn59–O89": [2.2, 2.34, 2.89, 2.93, 2.94, 2.97, 2.97], "O77–H247": [0.97, 0.96, 0.96, 0.98, 1.45, 2.17, 2.71], "H246–H247": [2.53, 2.24, 2.01, 1.56, 0.88, 0.77]}}, "r²SCAN": {"distance_along_it_angstrom": [0.0, 0.68, 1.5, 2.18, 2.92, 3.84, 4.79], "uncorrected_energy_eV": [0.0, 0.08, 0.17, 0.27, 0.88, 0.73, 0.69], "lengths_angstrom": {"In24–O77": [2.78, 2.59, 2.44, 2.34, 2.25, 2.2, 2.19], "In24–H246": [2.02, 2.3, 2.64, 2.84, 2.85, 3.0, 3.11], "Zn56–H246": [2.79, 2.36, 2.05, 2.15, 2.29, 2.44, 2.9], "Zn58–H246": [1.67, 1.67, 1.69, 1.68, 1.87, 2.1, 2.15], "Zn59–O86": [3.29, 3.1, 2.43, 2.31, 2.28, 2.25, 2.25], "Zn59–O89": [2.19, 2.24, 2.75, 2.81, 2.83, 2.87, 2.86], "O77–H247": [0.97, 0.97, 0.97, 0.98, 1.46, 2.13, 2.64], "H246–H247": [2.55, 2.29, 1.96, 1.56, 0.88, 0.77]}}}, "hydrogen's_vibrations_in_r²SCAN": {"moving_atoms_with_all_others_held": ["H246", "H247"], "harmonic_modes_per_cm": {"start": [660, 676, 951, 1035, 1369, 3494], "top": ["385i", 503, 643, 1179, 1331, 2380], "end": [217, 321, 407, 608, 798, 4119]}, "zero_point_energy_to_add_eV": {"barrier": {"H": -0.133, "D": -0.094}, "reverse_barrier": {"H": -0.027, "D": -0.019}, "reaction_energy": {"H": -0.106, "D": -0.075}}}, "rates": {"about": "Estimates as (kT/h) exp(−barrier/kT), with any zero-point term above, and with no entropy or tunnelling. They are for atoms that already lie as at that end, so the supply of a reactant isn't in them. A barrier under 0.15 eV has none, nor has a path with no top between its ends, or an end that is held or that lies over a dip. The isotope ratio is from the harmonic partition functions of the modes above. An error of 0.1 eV is a factor of 18 at 125 °C, and of 6 at 400 °C.", "forward at 125 °C": {"spread_in_decades": 1.6, "rate_over_that_with_D_for_every_moving_H": 3.2}, "forward at 400 °C": {"spread_in_decades": 1.0, "rate_over_that_with_D_for_every_moving_H": 2.1}, "reverse at 125 °C": {"log10_per_second": {"HISS": 10.9}, "rate_over_that_with_D_for_every_moving_H": 2.1}, "reverse at 400 °C": {"log10_per_second": {"HISS": 11.9}, "rate_over_that_with_D_for_every_moving_H": 1.9}}, "electrons_in_HSE06": {"gap of amorphous InGaZnO₄, eV": 2.62, "start": {"iao_charges": {"H246": -0.39, "H247": 0.37, "Zn58": 1.5, "Zn56": 1.51, "In24": 1.16, "O77": -0.73}, "localised orbitals over the valence edge of amorphous InGaZnO₄": [{"eV": 4.96, "spin": "both", "filling": 0.0, "largest_shares": {"In24": 0.06, "H246": 0.04, "Zn56": 0.04, "Zn58": 0.04}}]}, "top": {"iao_charges": {"H246": -0.24, "H247": 0.15, "Zn58": 1.53, "Zn56": 1.52, "In24": 1.26, "O77": -0.79}}, "end": {"iao_charges": {"H246": 0.09, "H247": -0.07, "Zn58": 1.54, "Zn56": 1.52, "In24": 1.25, "O77": -0.82}}}, "ends_in_HSE06": {"start": [{"atom": "H246", "bonds_angstrom": {"Zn58": 1.697, "In24": 2.006}, "bond_angles_degrees": [112.8]}, {"atom": "H247", "bonds_angstrom": {"O77": 0.967}}, {"atom": "Zn58", "bonds_angstrom": {"H246": 1.697, "O183": 1.968, "O180": 2.035, "O113": 2.221, "O99": 2.265}}, {"atom": "Zn56", "bonds_angstrom": {"O86": 1.91, "O233": 1.913, "O131": 2.079}, "bond_angles_degrees": [91.1, 107.1, 153.6]}, {"atom": "In24", "bonds_angstrom": {"H246": 2.006, "O181": 2.11, "O99": 2.178, "O79": 2.181, "O122": 2.197, "O212": 2.469}}, {"atom": "O77", "bonds_angstrom": {"H247": 0.967, "Ga11": 1.929, "Ga12": 2.003}, "bond_angles_degrees": [109.5, 109.7, 129.1]}], "end": [{"atom": "H246"}, {"atom": "H247"}, {"atom": "Zn58", "bonds_angstrom": {"O183": 1.905, "O180": 1.987, "O99": 2.08, "O113": 2.098}, "bond_angles_degrees": [81.7, 85.1, 94.5, 115.3, 122.0, 150.0]}, {"atom": "Zn56", "bonds_angstrom": {"O86": 1.994, "O233": 1.999, "O131": 2.023, "O186": 2.234}, "bond_angles_degrees": [71.0, 85.9, 102.4, 102.9, 160.8, 169.5]}, {"atom": "In24", "bonds_angstrom": {"O181": 2.071, "O77": 2.166, "O122": 2.228, "O99": 2.233, "O79": 2.237, "O212": 2.38}}, {"atom": "O77", "bonds_angstrom": {"Ga11": 1.923, "Ga12": 1.985, "In24": 2.166}, "bond_angles_degrees": [98.6, 109.7, 116.3]}]}, "near_atoms_in_HSE06_angstrom": {"start": {"H247": [0.02, -0.55, -1.45], "H246": [-0.17, 0.35, 0.91], "O77": [-0.49, 0.25, -1.65], "Zn58": [1.38, 0.84, 1.41], "Zn56": [-0.91, -2.21, 0.2], "In24": [-1.37, 1.89, 0.47], "O131": [0.83, -2.45, -0.91], "Ga11": [0.63, 1.5, -2.61], "O113": [2.81, -0.54, 0.41], "O99": [0.27, 1.58], "O86": [-1.94, -2.0, -1.39], "Ga12": [-2.4, -0.23, -1.96], "O212": [0.0, 2.89, -1.33], "O186": [-2.72, -1.67, 1.64], "O122": [-3.0, 0.94, -0.65], "O183": [2.68, 2.04, 0.56], "O79": [-2.77, 1.99], "O233": [-0.56, -2.94, 1.94], "O119": [1.15, -0.09, -3.74], "Zn59": [0.45, -1.88, -3.71], "Ga17": [3.59, -0.67], "O180": [2.11, 0.28, 3.23], "Si157": [-1.78, -2.29, 2.85], "O204": [-1.13, -1.27, 3.94], "O80": [-2.55, 1.02, -3.44], "In28": [3.41, -1.18, 2.44], "O181": [-2.52, 3.55, -0.15], "Si158": [1.07, 3.66, 2.74], "Ga20": [0.6, -4.28, -1.33], "Ga5": [-2.57, -3.66, -2.02], "O128": [1.46, 2.71, 3.97], "Si151": [2.52, 1.52, 4.22], "O89": [2.62, -2.16, -3.95]}, "top, those over 0.1 Å from the start": {"H247": [0.0, 0.0, 0.0], "H246": [0.19, -0.28, 0.81], "O77": [-0.58, 0.58, -1.19], "Zn58": [1.57, 0.83, 1.48], "Zn56": [-0.82, -2.17, 0.12], "In24": [-1.42, 2.04, 0.26], "Ga11": [0.58, 1.48, -2.48], "O99": [0.27, 2.5, 1.59], "O86": [-1.67, -1.9, -1.68], "Ga12": [-2.36, -0.09, -1.93], "O212": [0.01, 3.09, -1.36], "O186": [-2.53, -1.7, 1.5], "O122": [-3.15, 1.07, -0.72], "O79": [-2.68, 1.19, 1.88], "O233": [-0.45, -2.97, 1.9], "O119": [1.02, -0.18, -3.5], "Zn59": [-0.1, -1.79, -3.25], "O180": [2.2, 0.2, 3.27], "Si157": [-1.66, -2.32, 2.78], "In28": [3.49, -1.26, 2.44], "O181": [-2.54, 3.69, -0.25], "Si158": [1.05, 3.5, 2.69], "Ga5": [-2.54, -3.58, -2.07], "O89": [2.72, -2.19, -3.98]}, "end, those over 0.1 Å from the start": {"H247": [0.04, -0.25, 1.28], "H246": [-0.02, -0.29, 2.04], "O77": [-0.61, 0.57, -1.22], "Zn58": [1.68, 0.94, 1.54], "Zn56": [-0.86, -2.2, 0.08], "In24": [-1.37, 2.0, 0.22], "Ga11": [0.57, 1.45, -2.46], "O99": [0.31, 2.5, 1.6], "O86": [-1.69, -1.91, -1.71], "Ga12": [-2.34, -0.07, -1.95], "O212": [0.05, 3.1, -1.35], "O186": [-2.53, -1.73, 1.49], "O122": [-3.16, 1.07, -0.74], "O183": [2.77, 2.15, 0.55], "O79": [-2.64, 1.16, 1.85], "O233": [-0.45, -3.0, 1.87], "O119": [1.02, -0.19, -3.51], "Zn59": [-0.12, -1.79, -3.24], "O180": [2.24, 0.23, 3.31], "Si157": [-1.66, -2.35, 2.76], "O204": [-1.03, -1.32, 3.87], "In28": [3.49, -1.25, 2.44], "O181": [-2.51, 3.66, -0.25], "Si158": [1.05, 3.53, 2.69], "Ga5": [-2.55, -3.59, -2.09], "Si151": [2.63, 1.52, 4.27], "O89": [2.73, -2.2, -4.0]}}, "run_times": ["r²SCAN relaxation in our DFT code (245 atoms): 64 s on 16 vCPUs (AMD EPYC).", "r²SCAN single point with a search for lower states in our DFT code, 4 runs (245 to 246 atoms): 119 to 169 s each on 16 vCPUs (AMD EPYC).", "sketches of the reaction's routes from a model of springs: 3 s on 2 vCPUs (AMD EPYC).", "searches for saddles and their ends with a learned potential, and not DFT (246 atoms): 27 s on one shared H100.", "r²SCAN single point in our DFT code, 4 runs (246 atoms): 29 to 36 s each on 16 vCPUs (AMD EPYC).", "r²SCAN relaxation of a reaction's end in our DFT code, 8 runs (246 atoms): 97 to 197 s each on 16 vCPUs (AMD EPYC, Intel Xeon).", "r²SCAN elastic band in our DFT code (246 atoms): 1,364 s on 16 vCPUs (AMD EPYC).", "HSE06 relaxation in our DFT code (245 atoms): 499 s on 16 vCPUs (AMD EPYC).", "HSE06 single point with a search for lower states in our DFT code, 4 runs (245 to 246 atoms): 34 to 38 s each on one H200.", "HSE06 relaxation of a reaction's end in our DFT code (246 atoms): 23 s on one H200.", "HSE06 relaxation of a reaction's end in our DFT code (246 atoms): 20 s on one H100.", "HSE06 elastic band in our DFT code (246 atoms): 105 s on one H200.", "HISS single point with a search for lower states in our DFT code, 2 runs (246 atoms): 66 to 71 s each on one H100.", "HISS single point with a search for lower states in our DFT code, 2 runs (245 to 246 atoms): 61 to 65 s each on one H200.", "r²SCAN displacements of hydrogen in our DFT code, 3 runs (246 atoms): 247 to 308 s each on 16 vCPUs (AMD EPYC)."]}